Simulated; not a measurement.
{"formula": "NdGaO3", "space_group": "Pnma", "property": "the optical frequencies, with the atoms that move in each", "method": {"name": "lattice dynamics at Γ, starting from the crystal as relaxed in HSEsol", "program": "our DFT code", "run_in": "HSEsol", "as_run": ["Our DFT code calculated the vibrations at Γ by perturbation theory in HSEsol, for the relaxed crystal. The force constants come from a coarser k-mesh than usual, and are corrected by the change that r²SCAN shows between the two."], "in_general": "The harmonic frequencies at the zone centre of the primitive cell are calculated in the ground state's own method and magnetic order, for a metal or an insulator. They leave out the longitudinal shift, anharmonicity and the rest of the zone, so they can't show that a crystal is stable. Against 15 or more crystals' measurements, r²SCAN's and HSE06's highest frequency was typically 2 or 3% off, more if soft. Our DFT code gives the force constants, or VASP the forces on displaced atoms, from which our own scripts take them. The scripts impose the crystal's symmetry and the acoustic sum rule, and find the modes.", "caveats": ["Our PAW files hold the 4f electrons of Nd in the core, as those of a trivalent ion, so its 4f moments and levels are left out unless a method treats that shell by name."]}, "notes": ["Our DFT code calculated the vibrations at Γ by perturbation theory in HSEsol, for the relaxed crystal. The force constants come from a coarser k-mesh than usual, and are corrected by the change that r²SCAN shows between the two."], "values": {"lowest_optical_vibration_at_Γ_in_cm⁻¹": 97, "highest_vibration_at_Γ_without_the_longitudinal_shift_in_cm⁻¹": 721}, "structure": {"cell": {"a": 5.477, "b": 7.643, "c": 5.379}, "sites": [["Nd", "4c", 0.0466, 0.25, 0.4888], ["Ga", "4a", 0, 0, 0], ["O", "4c", 0.4817, 0.25, 0.5804], ["O", "8d", 0.2108, 0.5431, 0.7114]], "relaxed_in": "HSEsol", "starting_structure": "a measured one from the Crystallography Open Database"}, "notes_on_the_results": {"notes": ["Optical vibrations at Γ in cm⁻¹, each with the element that has the largest share of its kinetic energy: 97 (88% Nd), 103 (92% Nd), 115 (98% Nd), 123 (77% Nd), 124 (78% Nd), 152 (99% Nd), 154 (90% Nd), 163 (100% Nd), 170 (80% Ga), 174 (75% Ga), 176 (92% Nd), 182 (42% Nd), 185 (40% Ga), 187 (46% Ga), 200 (95% Ga), 215 (100% O), 239 (85% O), 245 (100% O), 249 (72% Ga), 263 (71% Ga), 276 (55% O), 280 (65% Ga), 289 (62% O), 296 (55% O), 301 (69% Ga), 304 (53% Ga), 305 (64% Ga), 310 (100% O), 315 (72% Ga), 330 (72% O), 345 (99% O), 357 (97% O), 361 (85% O), 361 (78% O), 367 (95% O), 374 (90% O), 379 (98% O), 393 (87% O), 416 (100% O), 418 (100% O), 420 (100% O), 444 (89% O), 467 (99% O), 473 (96% O), 475 (100% O), 486 (100% O), 537 (100% O), 550 (88% O), 568 (95% O), 570 (97% O), 584 (97% O), 591 (97% O), 601 (97% O), 615 (98% O), 648 (98% O), 691 (100% O), 721 (100% O). In a polar crystal these are the transverse frequencies.", "Each element's frequency in cm⁻¹, if one of its atoms moved in every primitive cell, all in step, with the other atoms held, as a root mean square over sites and directions: Nd 157, Ga 264 and O 448. The root mean square of all the frequencies at Γ, with the three acoustic ones as zero, is 373 cm⁻¹."]}, "run_times": {"this_calculation": ["Our DFT code, HSEsol DFPT Γ-point phonons with their ground state (20 atoms, 3×3×3 k-mesh): 26 min on 16 vCPUs (AMD EPYC).", "Our DFT code, r²SCAN DFPT Γ-point phonons with their ground state, 2 runs (20 atoms): 2.4 min (3×3×3 k-mesh) and 2.9 min (36 k-points) on 16 vCPUs (Intel Xeon).", "Together these used 8.4 vCPU-hours."]}}